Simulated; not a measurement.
{"series": "The resistivity of foreign atoms on the Al site of Al3Sc", "what_changes": "the foreign element", "about": "These values are gathered from the members' own records, and the series may have further members that aren't given here. A pair of members is compared in the methods that have both. The methods disagree on it if two put it in opposite orders, each by more than any stated margin, and it's otherwise too close to tell if one is within that margin. Signs are counted likewise. A percentage is null where the mean size is within the margin. Agreement between methods doesn't show that they're right.", "quantities": [{"quantity": "the added resistivity in the dilute limit, in µΩ·cm per at.%, as a mean over directions", "methods_and_checks": ["The cold residual resistivity of a lone relaxed defect, by plane-wave PAW DFT, with no spin–orbit coupling. This method passed its lab check on elemental metals. The main method differed from the measured residual resistivities of 67 solutes and vacancies, in 12 elemental metals, by 30% on average, where our limit for passing is 35%. The 6 vacancies were off by a factor of 1.6 on average (5 too high), and the 12 solutes in cobalt by a factor of 1.6 on average (11 too low). The worst was a magnetic solute, too low by a factor of 4.9 in r²SCAN, but within a quarter in three other functionals. The main method differed from 6 less certain values, among them Ru's only two, by a factor of 2.3 on average. We found no measurement for Rh, Ir or a compound."], "agreement": {"margin": 0.1}}]}